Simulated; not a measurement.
{"formula": "Ag3SF", "space_group": "R3", "property": "large polarons", "method": {"name": "r²SCAN, by Fröhlich's model and Feynman's solution of it, from the band masses, the Born charges and the vibrations at Γ", "program": "dft", "known_error": "In our tests on six simple semiconductors and halides, the electrons' coupling lay within 20% of the value that follows from measurements in five (listed by Devreese, arXiv:cond-mat/0004497) and was half of it in CuCl (whose measured phonon we took from memory), and holes, edges of d or f bands and compounds of Pb, Bi or Po weren't tested."}, "notes": ["Masses are in electron masses, at the polar phonons' energy from each band edge, and α is the Fröhlich coupling. The model leaves out short-range forces, which can trap a carrier whatever its α.", "Here k is in the reciprocal vectors of the cell that is given.", "The remaining notes are on the crystal's structure and ground state.", "r²SCAN puts Cu's and Ag's filled d levels too high, so such a compound's gap is typically 0.6 to 1.1 eV too narrow, and can close."], "caution": "Some of these results are doubtful; see the notes after them.", "values": {"electron_frohlich_coupling": 1.08, "electron_polaron_binding_meV": 21, "electron_polaron_mass_m_e": 0.36, "hole_frohlich_coupling": 2.36, "hole_polaron_binding_meV": 46, "hole_polaron_mass_m_e": 2.3, "mean_longitudinal_polar_phonon_meV": 19}, "structure": {"cell": {"a": 6.124, "c": 8.911}, "sites": [["Ag", "9b", 0.0073, 0.2827, 0], ["S", "3a", 0, 0, 0.2002], ["F", "3a", 0, 0, 0.6123]], "relaxed_in": "r²SCAN", "starting_structure": "a calculated one, made by putting other elements into a structure from the Materials Project or the Crystallography Open Database and relaxing it with the learned potential PET-OMat"}, "ground_state": {"method": "r²SCAN", "program": "dft", "energy_above_hull_meV_per_atom": 27, "magnetic_order": "none"}, "notes_on_the_results": {"notes": ["ε∞ is 6.49 and ε₀ is 12.1, and 1/ε∞ − 1/ε₀, as a mean over directions, is 0.0698. The longitudinal polar modes that screen most lie between 8 and 37 meV. One mean stands for them only roughly.", "Electrons, at Γ: the conductivity mass is 0.29, and α uses ⟨√m⟩² = 0.29. Summed over the polar modes, α is 1.08, and with a mean phonon of 19 meV the length √(ħ/2mω) is 26.3 Å. The polaron is bound by 20.5 meV, and its mass is 0.36.", "Holes, at a point near k = (0.19, 0, 0.48): the conductivity mass is 1.2, and α uses ⟨√m⟩² = 1.4. Summed over the polar modes, α is 2.36, and with a mean phonon of 19 meV the length √(ħ/2mω) is 11.8 Å. The polaron is bound by 46.2 meV, and its mass is 2.3. With the band's anisotropy, the coupling is taken to add to the polaron's mass as α = 2.95 would in a round band. By direction and band, the masses run from about 0.62 to 4.6 or more, so one mass stands for them only roughly.", "With so narrow a calculated gap, ε∞ and a light band's mass can be far off, and the polarons' values with them.", "The remaining notes are on the crystal's structure and ground state.", "The crystal's relaxation moved far from the starting structure.", "Another structure of this formula, one from Alexandria in space group P2_1/c, lies 20 meV per atom below the crystal."]}, "run_times": {"this_property": ["r²SCAN DFPT Γ-point phonons, permittivity and Born charges with their ground state (5 atoms, 250 k-points, further k-points of its own for the field's response): 3.3 min on 4 vCPUs (Intel Xeon Platinum 8175M).", "r²SCAN DFPT Γ-point phonons with their ground state (5 atoms, 896 k-points): 2.0 min on 4 vCPUs (Intel Xeon 6975P-C).", "r²SCAN single point with band energies, 3 runs (5 atoms, 250 k-points): from 8 s (bands at 1 k-point) to 20 s (bands at 393 k-points) on 4 vCPUs (AMD EPYC), summing to 37 s.", "Together these used 23 vCPU-minutes."]}}